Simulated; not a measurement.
{"material": "amorphous Sm₀.₉Nb₀.₁O₁.₆ on GaN", "family": "amorphous insulators on GaN and silicon carbide", "design": {"channel": "GaN", "host": "Sm", "guest": "Nb", "share": 0.1, "nitrogen": 0}, "what": "one periodic stack of amorphous Sm₀.₉Nb₀.₁O₁.₆ and GaN(0001), with two interfaces", "formula": "Ga120Nb4Sm36H18N120O73", "method": "Quenched from the melt with the learned potential PET-MAD, and partly relaxed in r²SCAN (our DFT code) with the channel's inner planes held. The barriers use this stack's line-up, HSE06 edges for the channel, and dielectric-dependent PBE0 edges for the vibrating glass. The channel is two mirrored halves, whose backs are capped with hydrogen and face each other across a gap.", "check_against_measurements": {"summary": "Barriers for holes were compared with 18 photoemission values from three groups, mostly of simple oxides on GaN. A change of insulator within one group's values was 0.63 eV off, against 1.03 eV for predicting no change, but among the metal oxides alone it was hardly better than predicting no change. Barriers for electrons failed the same check (1.6 eV off, no better than no change), and oxynitrides, the interface's own dipole and the other properties are unchecked.", "properties": {"barrier for holes": {"bar": "missed, with an error in a change of 0.63 eV, where 0.5 was allowed and predicting no change gives 1.03", "least_change_taken_as_resolved": "0.65 eV"}}, "failed": {"barrier for electrons": "an error in a change of 1.63 eV, against a bar of 0.50 and 1.60 for predicting no change"}}, "known_limit": "Against 12 measured cases on GaN and SiC, ten of this method's conduction edges were within about 0.8 eV, as often high as low. MgO's was about 3 eV too low, and that of an oxide of Al and Ti 1.5 eV too high. So a change in the barrier for electrons between insulators was no better than predicting none. Where our DFT code holds a lanthanide's 4f shell in the core, it uses pslibrary's PAW files with an added f projector. That projector was set by agreement with VASP, so a repeat in VASP isn't wholly independent.", "caveats": ["The learned potential treated Sm as Y. DFT has Sm with its 4f shell in the core, so the edges leave out any 4f levels.", "By our own rule, a cell is partly crystallised if its cations' strongest Bragg peak is over half a perfect crystal's. Glassy ones have 0.15 to 0.4 of it, and some lie between.", "The hybrid's gaps of these glasses can miss those of real films by about 2 eV either way. Silica's is 9.9 eV against a measured 8.9 (Afanas'ev and Stesmans, 2000), and MgO's barriers on GaN are 2.3 eV for holes and 0.1 for electrons, against a measured 1.2 and 2.8 (Supardan and colleagues, 2019)."], "quench_ps": 13.8, "partly_crystallised": false, "strongest_bragg_peak_of_the_cations": 0.469, "barriers_ev": {"electrons": 1.234, "holes": 1.002}, "r2scan_gap_at_one_k_point_ev": 2.263, "largest_force_left_ev_angstrom": 0.245, "structure_from_learned_potential": {"lattice_angstrom": [[9.567, 5.524, 0.0], [-9.567, 5.524, 0.0], [0.0, 0.0, 45.619]], "sites_fractional": [["Ga", 0.997, 0.494, 0.6163], ["Ga", 0.157, 0.8267, 0.6158], ["Ga", 0.0017, 0.0012, 0.6134], ["Ga", 0.1685, 0.3368, 0.614], ["Ga", 0.3352, 0.6728, 0.618], ["Ga", 0.3336, 0.1675, 0.6054], ["Ga", 0.497, 0.5078, 0.6162], ["Ga", 0.6713, 0.834, 0.6149], ["Ga", 0.4991, 0.0001, 0.6166], ["Ga", 0.6626, 0.3349, 0.6161], ["Ga", 0.8288, 0.6643, 0.6188], ["Ga", 0.8223, 0.1612, 0.6143], ["N", 0.1651, 0.6639, 0.602], ["N", 0.3289, 0.9961, 0.6017], ["N", 0.1679, 0.1701, 0.5991], ["N", 0.3314, 0.5058, 0.601], ["N", 0.5024, 0.8364, 0.6018], ["N", 0.4982, 0.3388, 0.6007], ["N", 0.6675, 0.6658, 0.6011], ["N", 0.8348, 0.0018, 0.6002], ["N", 0.6585, 0.1676, 0.6006], ["N", 0.8313, 0.4997, 0.6024], ["N", 0.9937, 0.8288, 0.6011], ["N", 0.9959, 0.3277, 0.6012], ["Ga", 0.1668, 0.6654, 0.559], ["Ga", 0.3329, 0.9966, 0.5575], ["Ga", 0.1647, 0.1672, 0.5564], ["Ga", 0.3337, 0.5017, 0.5585], ["Ga", 0.5002, 0.833, 0.5589], ["Ga", 0.5027, 0.337, 0.5573], ["Ga", 0.6679, 0.6669, 0.5587], ["Ga", 0.833, 0.0001, 0.5579], ["Ga", 0.6654, 0.1668, 0.5582], ["Ga", 0.8337, 0.501, 0.5592], ["Ga", 0.9983, 0.8314, 0.5586], ["Ga", 0.9991, 0.3328, 0.5584], ["N", 0.0, 0.5, 0.5441], ["N", 0.1667, 0.8333, 0.5441], ["N", 0.0, 0.0, 0.5441], ["N", 0.1667, 0.3333, 0.5441], ["N", 0.3333, 0.6667, 0.5441], ["N", 0.3333, 0.1667, 0.5441], ["N", 0.5, 0.5, 0.5441], ["N", 0.6667, 0.8333, 0.5441], ["N", 0.5, 0.0, 0.5441], ["N", 0.6667, 0.3333, 0.5441], ["N", 0.8333, 0.6667, 0.5441], ["N", 0.8333, 0.1667, 0.5441], ["Ga", 0.0, 0.5, 0.5012], ["Ga", 0.1667, 0.8333, 0.5012], ["Ga", 0.0, 0.0, 0.5012], ["Ga", 0.1667, 0.3333, 0.5012], ["Ga", 0.3333, 0.6667, 0.5012], ["Ga", 0.3333, 0.1667, 0.5012], ["Ga", 0.5, 0.5, 0.5012], ["Ga", 0.6667, 0.8333, 0.5012], ["Ga", 0.5, 0.0, 0.5012], ["Ga", 0.6667, 0.3333, 0.5012], ["Ga", 0.8333, 0.6667, 0.5012], ["Ga", 0.8333, 0.1667, 0.5012], ["N", 0.1667, 0.6667, 0.4871], ["N", 0.3333, 1.0, 0.4871], ["N", 0.1667, 0.1667, 0.4871], ["N", 0.3333, 0.5, 0.4871], ["N", 0.5, 0.8333, 0.4871], ["N", 0.5, 0.3333, 0.4871], ["N", 0.6667, 0.6667, 0.4871], ["N", 0.8333, 1.0, 0.4871], ["N", 0.6667, 0.1667, 0.4871], ["N", 0.8333, 0.5, 0.4871], ["N", 0.0, 0.8333, 0.4871], ["N", 1.0, 0.3333, 0.4871], ["Ga", 0.1667, 0.6667, 0.4442], ["Ga", 0.3333, 1.0, 0.4442], ["Ga", 0.1667, 0.1667, 0.4442], ["Ga", 0.3333, 0.5, 0.4442], ["Ga", 0.5, 0.8333, 0.4442], ["Ga", 0.5, 0.3333, 0.4442], ["Ga", 0.6667, 0.6667, 0.4442], ["Ga", 0.8333, 1.0, 0.4442], ["Ga", 0.6667, 0.1667, 0.4442], ["Ga", 0.8333, 0.5, 0.4442], ["Ga", 0.0, 0.8333, 0.4442], ["Ga", 1.0, 0.3333, 0.4442], ["N", 0.0, 0.5, 0.4302], ["N", 0.1667, 0.8333, 0.4302], ["N", 0.0, 0.0, 0.4302], ["N", 0.1667, 0.3333, 0.4302], ["N", 0.3333, 0.6667, 0.4302], ["N", 0.3333, 0.1667, 0.4302], ["N", 0.5, 0.5, 0.4302], ["N", 0.6667, 0.8333, 0.4302], ["N", 0.5, 0.0, 0.4302], ["N", 0.6667, 0.3333, 0.4302], ["N", 0.8333, 0.6667, 0.4302], ["N", 0.8333, 0.1667, 0.4302], ["Ga", 0.0, 0.5, 0.3873], ["Ga", 0.1667, 0.8333, 0.3873], ["Ga", 0.0, 0.0, 0.3873], ["Ga", 0.1667, 0.3333, 0.3873], ["Ga", 0.3333, 0.6667, 0.3873], ["Ga", 0.3333, 0.1667, 0.3873], ["Ga", 0.5, 0.5, 0.3873], ["Ga", 0.6667, 0.8333, 0.3873], ["Ga", 0.5, 0.0, 0.3873], ["Ga", 0.6667, 0.3333, 0.3873], ["Ga", 0.8333, 0.6667, 0.3873], ["Ga", 0.8333, 0.1667, 0.3873], ["N", 0.1667, 0.6667, 0.3733], ["N", 0.3333, 1.0, 0.3733], ["N", 0.1667, 0.1667, 0.3733], ["N", 0.3333, 0.5, 0.3733], ["N", 0.5, 0.8333, 0.3733], ["N", 0.5, 0.3333, 0.3733], ["N", 0.6667, 0.6667, 0.3733], ["N", 0.8333, 1.0, 0.3733], ["N", 0.6667, 0.1667, 0.3733], ["N", 0.8333, 0.5, 0.3733], ["N", 0.0, 0.8333, 0.3733], ["N", 1.0, 0.3333, 0.3733], ["H", 0.3333, 1.0, 0.3509], ["H", 0.1667, 0.1667, 0.3509], ["H", 0.3333, 0.5, 0.3509], ["H", 0.5, 0.8333, 0.3509], ["H", 0.6667, 0.6667, 0.3509], ["H", 0.6667, 0.1667, 0.3509], ["H", 0.8333, 0.5, 0.3509], ["H", 0.0, 0.8333, 0.3509], ["H", 1.0, 0.3333, 0.3509], ["Ga", 0.9918, 0.4937, 0.9994], ["Ga", 0.1611, 0.8255, 0.9985], ["Ga", 0.006, 0.0061, 0.9999], ["Ga", 0.1753, 0.3349, 0.9991], ["Ga", 0.3353, 0.6659, 0.0001], ["Ga", 0.3375, 0.1685, 0.0009], ["Ga", 0.5057, 0.5005, 0.0016], ["Ga", 0.6763, 0.8378, 0.0012], ["Ga", 0.493, 0.9932, 0.9994], ["Ga", 0.6648, 0.3225, 0.9997], ["Ga", 0.8333, 0.6651, 0.0015], ["Ga", 0.8342, 0.1632, 0.0006], ["N", 0.1643, 0.6612, 0.0133], ["N", 0.3276, 0.9961, 0.0135], ["N", 0.1727, 0.1705, 0.0143], ["N", 0.3372, 0.5, 0.0139], ["N", 0.5026, 0.8318, 0.0136], ["N", 0.5039, 0.3328, 0.0143], ["N", 0.6679, 0.6668, 0.0151], ["N", 0.8397, 0.0022, 0.0154], ["N", 0.664, 0.1581, 0.0144], ["N", 0.8283, 0.4943, 0.0144], ["N", 0.0007, 0.8343, 0.0137], ["N", 0.0052, 0.3327, 0.0126], ["Ga", 0.1662, 0.6661, 0.0564], ["Ga", 0.3324, 0.9991, 0.0565], ["Ga", 0.1673, 0.1673, 0.057], ["Ga", 0.3335, 0.4998, 0.0569], ["Ga", 0.5006, 0.8335, 0.0566], ["Ga", 0.501, 0.3332, 0.0571], ["Ga", 0.6669, 0.6668, 0.0574], ["Ga", 0.8344, 0.0004, 0.0574], ["Ga", 0.6662, 0.1654, 0.0568], ["Ga", 0.8326, 0.4989, 0.057], ["Ga", 0.0007, 0.834, 0.0566], ["Ga", 0.0011, 0.3335, 0.0562], ["N", 0.0, 0.5, 0.071], ["N", 0.1667, 0.8333, 0.071], ["N", 0.0, 0.0, 0.071], ["N", 0.1667, 0.3333, 0.071], ["N", 0.3333, 0.6667, 0.071], ["N", 0.3333, 0.1667, 0.071], ["N", 0.5, 0.5, 0.071], ["N", 0.6667, 0.8333, 0.071], ["N", 0.5, 0.0, 0.071], ["N", 0.6667, 0.3333, 0.071], ["N", 0.8333, 0.6667, 0.071], ["N", 0.8333, 0.1667, 0.071], ["Ga", 0.0, 0.5, 0.1139], ["Ga", 0.1667, 0.8333, 0.1139], ["Ga", 0.0, 0.0, 0.1139], ["Ga", 0.1667, 0.3333, 0.1139], ["Ga", 0.3333, 0.6667, 0.1139], ["Ga", 0.3333, 0.1667, 0.1139], ["Ga", 0.5, 0.5, 0.1139], ["Ga", 0.6667, 0.8333, 0.1139], ["Ga", 0.5, 0.0, 0.1139], ["Ga", 0.6667, 0.3333, 0.1139], ["Ga", 0.8333, 0.6667, 0.1139], ["Ga", 0.8333, 0.1667, 0.1139], ["N", 0.1667, 0.6667, 0.1279], ["N", 0.3333, 1.0, 0.1279], ["N", 0.1667, 0.1667, 0.1279], ["N", 0.3333, 0.5, 0.1279], ["N", 0.5, 0.8333, 0.1279], ["N", 0.5, 0.3333, 0.1279], ["N", 0.6667, 0.6667, 0.1279], ["N", 0.8333, 1.0, 0.1279], ["N", 0.6667, 0.1667, 0.1279], ["N", 0.8333, 0.5, 0.1279], ["N", 0.0, 0.8333, 0.1279], ["N", 1.0, 0.3333, 0.1279], ["Ga", 0.1667, 0.6667, 0.1708], ["Ga", 0.3333, 1.0, 0.1708], ["Ga", 0.1667, 0.1667, 0.1708], ["Ga", 0.3333, 0.5, 0.1708], ["Ga", 0.5, 0.8333, 0.1708], ["Ga", 0.5, 0.3333, 0.1708], ["Ga", 0.6667, 0.6667, 0.1708], ["Ga", 0.8333, 1.0, 0.1708], ["Ga", 0.6667, 0.1667, 0.1708], ["Ga", 0.8333, 0.5, 0.1708], ["Ga", 0.0, 0.8333, 0.1708], ["Ga", 1.0, 0.3333, 0.1708], ["N", 0.0, 0.5, 0.1848], ["N", 0.1667, 0.8333, 0.1848], ["N", 0.0, 0.0, 0.1848], ["N", 0.1667, 0.3333, 0.1848], ["N", 0.3333, 0.6667, 0.1848], ["N", 0.3333, 0.1667, 0.1848], ["N", 0.5, 0.5, 0.1848], ["N", 0.6667, 0.8333, 0.1848], ["N", 0.5, 0.0, 0.1848], ["N", 0.6667, 0.3333, 0.1848], ["N", 0.8333, 0.6667, 0.1848], ["N", 0.8333, 0.1667, 0.1848], ["Ga", 0.0, 0.5, 0.2277], ["Ga", 0.1667, 0.8333, 0.2277], ["Ga", 0.0, 0.0, 0.2277], ["Ga", 0.1667, 0.3333, 0.2277], ["Ga", 0.3333, 0.6667, 0.2277], ["Ga", 0.3333, 0.1667, 0.2277], ["Ga", 0.5, 0.5, 0.2277], ["Ga", 0.6667, 0.8333, 0.2277], ["Ga", 0.5, 0.0, 0.2277], ["Ga", 0.6667, 0.3333, 0.2277], ["Ga", 0.8333, 0.6667, 0.2277], ["Ga", 0.8333, 0.1667, 0.2277], ["N", 0.1667, 0.6667, 0.2418], ["N", 0.3333, 1.0, 0.2418], ["N", 0.1667, 0.1667, 0.2418], ["N", 0.3333, 0.5, 0.2418], ["N", 0.5, 0.8333, 0.2418], ["N", 0.5, 0.3333, 0.2418], ["N", 0.6667, 0.6667, 0.2418], ["N", 0.8333, 1.0, 0.2418], ["N", 0.6667, 0.1667, 0.2418], ["N", 0.8333, 0.5, 0.2418], ["N", 0.0, 0.8333, 0.2418], ["N", 1.0, 0.3333, 0.2418], ["H", 0.3333, 1.0, 0.2641], ["H", 0.1667, 0.1667, 0.2641], ["H", 0.3333, 0.5, 0.2641], ["H", 0.5, 0.8333, 0.2641], ["H", 0.6667, 0.6667, 0.2641], ["H", 0.6667, 0.1667, 0.2641], ["H", 0.8333, 0.5, 0.2641], ["H", 0.0, 0.8333, 0.2641], ["H", 1.0, 0.3333, 0.2641], ["Sm", 0.9977, 0.2081, 0.9303], ["Sm", 0.4671, 0.2284, 0.8719], ["O", 0.6264, 0.3291, 0.6557], ["O", 0.5789, 0.8761, 0.7714], ["Sm", 0.7717, 0.9418, 0.8726], ["O", 0.3593, 0.6975, 0.6583], ["O", 0.5125, 0.9865, 0.7168], ["O", 0.6822, 0.5715, 0.7298], ["Sm", 0.7619, 0.4832, 0.9361], ["Sm", 0.3146, 0.5143, 0.687], ["Sm", 0.6806, 0.1885, 0.815], ["O", 0.7524, 0.0344, 0.8297], ["Sm", 0.9795, 0.38, 0.7447], ["Nb", 0.1111, 0.0602, 0.8734], ["Sm", 0.5343, 0.7931, 0.8158], ["O", 0.8129, 0.1779, 0.8992], ["O", 0.3785, 0.3667, 0.7026], ["O", 0.3573, 0.1947, 0.9594], ["Sm", 0.6423, 0.1825, 0.6846], ["O", 0.9188, 0.332, 0.8249], ["O", 0.7351, 0.8995, 0.7171], ["O", 0.8314, 0.1558, 0.9606], ["O", 0.1046, 0.2243, 0.862], ["O", 0.6713, 0.2923, 0.8544], ["Sm", 0.0527, 0.0529, 0.7484], ["O", 0.9616, 0.485, 0.9593], ["O", 0.5854, 0.9013, 0.9059], ["O", 0.4577, 0.0535, 0.9007], ["O", 0.8211, 0.2227, 0.7122], ["O", 0.4607, 0.9808, 0.9596], ["O", 0.8274, 0.6638, 0.9612], ["O", 0.8894, 0.5118, 0.727], ["Sm", 0.2198, 0.1792, 0.6809], ["O", 0.1803, 0.3322, 0.6544], ["O", 0.9123, 0.8632, 0.7733], ["O", 0.257, 0.0543, 0.8517], ["O", 0.7843, 0.1472, 0.6538], ["O", 0.4789, 0.0949, 0.7929], ["O", 0.4365, 0.7045, 0.8655], ["Sm", 0.0188, 0.7249, 0.7511], ["O", 0.198, 0.4111, 0.8166], ["Sm", 0.4048, 0.1504, 0.7517], ["Sm", 0.2377, 0.4553, 0.8694], ["Sm", 0.1481, 0.6032, 0.936], ["O", 0.2348, 0.9011, 0.765], ["O", 0.1118, 0.5596, 0.8601], ["O", 0.4869, 0.9958, 0.6574], ["Sm", 0.2899, 0.9329, 0.8116], ["O", 0.7122, 0.7413, 0.9045], ["O", 0.1483, 0.8049, 0.9579], ["Sm", 0.2858, 0.9926, 0.9343], ["Sm", 0.8657, 0.7568, 0.8131], ["O", 0.5104, 0.6133, 0.7897], ["O", 0.1873, 0.729, 0.7147], ["Sm", 0.7175, 0.0584, 0.7451], ["O", 0.7553, 0.2869, 0.7684], ["O", 0.9495, 0.027, 0.9016], ["O", 0.9904, 0.8211, 0.7133], ["Sm", 0.3817, 0.3924, 0.8004], ["Sm", 0.8911, 0.366, 0.8735], ["Nb", 0.4336, 0.8699, 0.882], ["Sm", 0.3327, 0.7606, 0.7522], ["O", 0.9425, 0.1637, 0.768], ["O", 0.4486, 0.6837, 0.72], ["O", 0.142, 0.809, 0.6554], ["O", 0.4307, 0.3943, 0.848], ["O", 0.6936, 0.7412, 0.8416], ["O", 0.0433, 0.0215, 0.652], ["Sm", 0.649, 0.1114, 0.9345], ["O", 0.056, 0.7465, 0.8261], ["O", 0.8285, 0.5791, 0.782], ["O", 0.0262, 0.0358, 0.96], ["O", 0.8264, 0.6581, 0.6603], ["O", 0.0299, 0.1156, 0.7045], ["O", 0.4917, 0.526, 0.6554], ["Sm", 0.5955, 0.4649, 0.687], ["O", 0.97, 0.9594, 0.8447], ["O", 0.3212, 0.75, 0.8041], ["O", 0.2407, 0.1854, 0.7753], ["O", 0.557, 0.3925, 0.9076], ["Sm", 0.0643, 0.7227, 0.8736], ["O", 0.2565, 0.7787, 0.9006], ["Sm", 0.8832, 0.8821, 0.6829], ["O", 0.706, 0.8421, 0.9615], ["Sm", 0.5785, 0.5743, 0.8745], ["O", 0.3373, 0.6564, 0.9594], ["O", 0.6586, 0.2924, 0.9594], ["O", 0.3935, 0.5037, 0.9073], ["Sm", 0.5327, 0.7046, 0.9365], ["O", 0.2828, 0.0703, 0.7106], ["Sm", 0.9926, 0.6284, 0.6837], ["Sm", 0.5543, 0.8471, 0.6833], ["O", 0.8966, 0.5515, 0.8964], ["O", 0.214, 0.3382, 0.9564], ["Sm", 0.1118, 0.5566, 0.8124], ["O", 0.2715, 0.1965, 0.9045], ["O", 0.114, 0.5827, 0.7659], ["O", 0.5972, 0.2981, 0.7206], ["O", 0.4662, 0.9555, 0.8457], ["Nb", 0.3714, 0.3479, 0.9348], ["Sm", 0.6255, 0.7163, 0.7484], ["Sm", 0.9921, 0.1874, 0.8162], ["O", 0.0914, 0.4137, 0.907], ["Nb", 0.711, 0.4339, 0.7536], ["O", 0.7025, 0.8434, 0.6544], ["Sm", 0.2982, 0.9084, 0.6886], ["Sm", 0.9777, 0.2684, 0.6775], ["O", 0.0905, 0.9041, 0.9006], ["Sm", 0.8987, 0.8525, 0.9354], ["O", 0.5095, 0.4987, 0.9597], ["O", 0.9874, 0.466, 0.6561], ["O", 0.5417, 0.363, 0.7749], ["O", 0.1165, 0.4209, 0.7095]]}, "structure_after_r2scan": {"lattice_angstrom": [[9.567, 5.524, 0.0], [-9.567, 5.524, 0.0], [0.0, 0.0, 45.619]], "sites_fractional": [["Ga", 0.9862, 0.4819, 0.6139], ["Ga", 0.1556, 0.8246, 0.6149], ["Ga", 0.0023, 0.0075, 0.6143], ["Ga", 0.1712, 0.3403, 0.6123], ["Ga", 0.3365, 0.6739, 0.6154], ["Ga", 0.3327, 0.1643, 0.6051], ["Ga", 0.4937, 0.5008, 0.6151], ["Ga", 0.6697, 0.8278, 0.6142], ["Ga", 0.4969, 0.0015, 0.6163], ["Ga", 0.6616, 0.3366, 0.6151], ["Ga", 0.8302, 0.663, 0.6173], ["Ga", 0.8163, 0.1537, 0.6138], ["N", 0.1593, 0.6579, 0.6019], ["N", 0.3265, 0.9927, 0.6008], ["N", 0.1686, 0.1702, 0.5992], ["N", 0.3343, 0.5083, 0.5994], ["N", 0.5054, 0.8401, 0.6011], ["N", 0.4959, 0.3348, 0.5995], ["N", 0.665, 0.6596, 0.6006], ["N", 0.8322, 0.9968, 0.5998], ["N", 0.6583, 0.1689, 0.6005], ["N", 0.8289, 0.4995, 0.6006], ["N", 0.9937, 0.8338, 0.6015], ["N", 0.9927, 0.3195, 0.6001], ["Ga", 0.1659, 0.6646, 0.5588], ["Ga", 0.3329, 0.9963, 0.5573], ["Ga", 0.1647, 0.167, 0.5565], ["Ga", 0.3344, 0.5021, 0.5576], ["Ga", 0.5013, 0.8343, 0.5585], ["Ga", 0.5023, 0.3364, 0.557], ["Ga", 0.6673, 0.6658, 0.5584], ["Ga", 0.8329, 0.9994, 0.5578], ["Ga", 0.6656, 0.1671, 0.5582], ["Ga", 0.8328, 0.5009, 0.5583], ["Ga", 0.9979, 0.8326, 0.5588], ["Ga", 0.9985, 0.3314, 0.5578], ["N", 0.0, 0.5, 0.5441], ["N", 0.1667, 0.8333, 0.5441], ["N", 0.0, 0.0, 0.5441], ["N", 0.1667, 0.3333, 0.5441], ["N", 0.3333, 0.6667, 0.5441], ["N", 0.3333, 0.1667, 0.5441], ["N", 0.5, 0.5, 0.5441], ["N", 0.6667, 0.8333, 0.5441], ["N", 0.5, 0.0, 0.5441], ["N", 0.6667, 0.3333, 0.5441], ["N", 0.8333, 0.6667, 0.5441], ["N", 0.8333, 0.1667, 0.5441], ["Ga", 0.0, 0.5, 0.5012], ["Ga", 0.1667, 0.8333, 0.5012], ["Ga", 0.0, 0.0, 0.5012], ["Ga", 0.1667, 0.3333, 0.5012], ["Ga", 0.3333, 0.6667, 0.5012], ["Ga", 0.3333, 0.1667, 0.5012], ["Ga", 0.5, 0.5, 0.5012], ["Ga", 0.6667, 0.8333, 0.5012], ["Ga", 0.5, 0.0, 0.5012], ["Ga", 0.6667, 0.3333, 0.5012], ["Ga", 0.8333, 0.6667, 0.5012], ["Ga", 0.8333, 0.1667, 0.5012], ["N", 0.1667, 0.6667, 0.4871], ["N", 0.3333, 1.0, 0.4871], ["N", 0.1667, 0.1667, 0.4871], ["N", 0.3333, 0.5, 0.4871], ["N", 0.5, 0.8333, 0.4871], ["N", 0.5, 0.3333, 0.4871], ["N", 0.6667, 0.6667, 0.4871], ["N", 0.8333, 1.0, 0.4871], ["N", 0.6667, 0.1667, 0.4871], ["N", 0.8333, 0.5, 0.4871], ["N", 0.0, 0.8333, 0.4871], ["N", 1.0, 0.3333, 0.4871], ["Ga", 0.1667, 0.6667, 0.4442], ["Ga", 0.3333, 1.0, 0.4442], ["Ga", 0.1667, 0.1667, 0.4442], ["Ga", 0.3333, 0.5, 0.4442], ["Ga", 0.5, 0.8333, 0.4442], ["Ga", 0.5, 0.3333, 0.4442], ["Ga", 0.6667, 0.6667, 0.4442], ["Ga", 0.8333, 1.0, 0.4442], ["Ga", 0.6667, 0.1667, 0.4442], ["Ga", 0.8333, 0.5, 0.4442], ["Ga", 0.0, 0.8333, 0.4442], ["Ga", 1.0, 0.3333, 0.4442], ["N", 0.0, 0.5, 0.4302], ["N", 0.1667, 0.8333, 0.4302], ["N", 0.0, 0.0, 0.4302], ["N", 0.1667, 0.3333, 0.4302], ["N", 0.3333, 0.6667, 0.4302], ["N", 0.3333, 0.1667, 0.4302], ["N", 0.5, 0.5, 0.4302], ["N", 0.6667, 0.8333, 0.4302], ["N", 0.5, 0.0, 0.4302], ["N", 0.6667, 0.3333, 0.4302], ["N", 0.8333, 0.6667, 0.4302], ["N", 0.8333, 0.1667, 0.4302], ["Ga", 0.0, 0.5, 0.3873], ["Ga", 0.1667, 0.8333, 0.3873], ["Ga", 0.0, 0.0, 0.3873], ["Ga", 0.1667, 0.3333, 0.3873], ["Ga", 0.3333, 0.6667, 0.3873], ["Ga", 0.3333, 0.1667, 0.3873], ["Ga", 0.5, 0.5, 0.3873], ["Ga", 0.6667, 0.8333, 0.3873], ["Ga", 0.5, 0.0, 0.3873], ["Ga", 0.6667, 0.3333, 0.3873], ["Ga", 0.8333, 0.6667, 0.3873], ["Ga", 0.8333, 0.1667, 0.3873], ["N", 0.1667, 0.6667, 0.3733], ["N", 0.3333, 1.0, 0.3733], ["N", 0.1667, 0.1667, 0.3733], ["N", 0.3333, 0.5, 0.3733], ["N", 0.5, 0.8333, 0.3733], ["N", 0.5, 0.3333, 0.3733], ["N", 0.6667, 0.6667, 0.3733], ["N", 0.8333, 1.0, 0.3733], ["N", 0.6667, 0.1667, 0.3733], ["N", 0.8333, 0.5, 0.3733], ["N", 0.0, 0.8333, 0.3733], ["N", 1.0, 0.3333, 0.3733], ["H", 0.3333, 1.0, 0.3509], ["H", 0.1667, 0.1667, 0.3509], ["H", 0.3333, 0.5, 0.3509], ["H", 0.5, 0.8333, 0.3509], ["H", 0.6667, 0.6667, 0.3509], ["H", 0.6667, 0.1667, 0.3509], ["H", 0.8333, 0.5, 0.3509], ["H", 0.0, 0.8333, 0.3509], ["H", 1.0, 0.3333, 0.3509], ["Ga", 0.9968, 0.4947, 0.9999], ["Ga", 0.1609, 0.8275, 0.9992], ["Ga", 0.0104, 0.0087, 0.0001], ["Ga", 0.1778, 0.3374, 0.9989], ["Ga", 0.3402, 0.6684, 0.0014], ["Ga", 0.3392, 0.1738, 0.0019], ["Ga", 0.507, 0.5036, 0.002], ["Ga", 0.6782, 0.8396, 0.0012], ["Ga", 0.4909, 0.9929, 0.0009], ["Ga", 0.6659, 0.325, 0.0018], ["Ga", 0.8333, 0.6646, 0.0019], ["Ga", 0.8393, 0.1655, 0.0024], ["N", 0.1677, 0.6641, 0.0133], ["N", 0.3267, 0.999, 0.0142], ["N", 0.1742, 0.1739, 0.015], ["N", 0.3388, 0.5015, 0.0147], ["N", 0.5061, 0.8344, 0.0146], ["N", 0.5061, 0.3369, 0.0154], ["N", 0.6699, 0.669, 0.0153], ["N", 0.8428, 0.0023, 0.0157], ["N", 0.6655, 0.1582, 0.0149], ["N", 0.8329, 0.4961, 0.0147], ["N", 0.0, 0.8341, 0.0141], ["N", 0.0089, 0.3353, 0.0138], ["Ga", 0.1665, 0.6664, 0.0564], ["Ga", 0.3318, 0.9996, 0.0569], ["Ga", 0.1672, 0.1678, 0.0572], ["Ga", 0.3333, 0.4995, 0.0571], ["Ga", 0.5012, 0.8337, 0.057], ["Ga", 0.5008, 0.334, 0.0576], ["Ga", 0.6671, 0.6673, 0.0574], ["Ga", 0.8347, 1.0, 0.0575], ["Ga", 0.6663, 0.165, 0.0572], ["Ga", 0.8334, 0.4995, 0.0572], ["Ga", 0.0003, 0.8341, 0.0567], ["Ga", 0.0022, 0.3342, 0.0567], ["N", 0.0, 0.5, 0.071], ["N", 0.1667, 0.8333, 0.071], ["N", 0.0, 0.0, 0.071], ["N", 0.1667, 0.3333, 0.071], ["N", 0.3333, 0.6667, 0.071], ["N", 0.3333, 0.1667, 0.071], ["N", 0.5, 0.5, 0.071], ["N", 0.6667, 0.8333, 0.071], ["N", 0.5, 0.0, 0.071], ["N", 0.6667, 0.3333, 0.071], ["N", 0.8333, 0.6667, 0.071], ["N", 0.8333, 0.1667, 0.071], ["Ga", 0.0, 0.5, 0.1139], ["Ga", 0.1667, 0.8333, 0.1139], ["Ga", 0.0, 0.0, 0.1139], ["Ga", 0.1667, 0.3333, 0.1139], ["Ga", 0.3333, 0.6667, 0.1139], ["Ga", 0.3333, 0.1667, 0.1139], ["Ga", 0.5, 0.5, 0.1139], ["Ga", 0.6667, 0.8333, 0.1139], ["Ga", 0.5, 0.0, 0.1139], ["Ga", 0.6667, 0.3333, 0.1139], ["Ga", 0.8333, 0.6667, 0.1139], ["Ga", 0.8333, 0.1667, 0.1139], ["N", 0.1667, 0.6667, 0.1279], ["N", 0.3333, 1.0, 0.1279], ["N", 0.1667, 0.1667, 0.1279], ["N", 0.3333, 0.5, 0.1279], ["N", 0.5, 0.8333, 0.1279], ["N", 0.5, 0.3333, 0.1279], ["N", 0.6667, 0.6667, 0.1279], ["N", 0.8333, 1.0, 0.1279], ["N", 0.6667, 0.1667, 0.1279], ["N", 0.8333, 0.5, 0.1279], ["N", 0.0, 0.8333, 0.1279], ["N", 1.0, 0.3333, 0.1279], ["Ga", 0.1667, 0.6667, 0.1708], ["Ga", 0.3333, 1.0, 0.1708], ["Ga", 0.1667, 0.1667, 0.1708], ["Ga", 0.3333, 0.5, 0.1708], ["Ga", 0.5, 0.8333, 0.1708], ["Ga", 0.5, 0.3333, 0.1708], ["Ga", 0.6667, 0.6667, 0.1708], ["Ga", 0.8333, 1.0, 0.1708], ["Ga", 0.6667, 0.1667, 0.1708], ["Ga", 0.8333, 0.5, 0.1708], ["Ga", 0.0, 0.8333, 0.1708], ["Ga", 1.0, 0.3333, 0.1708], ["N", 0.0, 0.5, 0.1848], ["N", 0.1667, 0.8333, 0.1848], ["N", 0.0, 0.0, 0.1848], ["N", 0.1667, 0.3333, 0.1848], ["N", 0.3333, 0.6667, 0.1848], ["N", 0.3333, 0.1667, 0.1848], ["N", 0.5, 0.5, 0.1848], ["N", 0.6667, 0.8333, 0.1848], ["N", 0.5, 0.0, 0.1848], ["N", 0.6667, 0.3333, 0.1848], ["N", 0.8333, 0.6667, 0.1848], ["N", 0.8333, 0.1667, 0.1848], ["Ga", 0.0, 0.5, 0.2277], ["Ga", 0.1667, 0.8333, 0.2277], ["Ga", 0.0, 0.0, 0.2277], ["Ga", 0.1667, 0.3333, 0.2277], ["Ga", 0.3333, 0.6667, 0.2277], ["Ga", 0.3333, 0.1667, 0.2277], ["Ga", 0.5, 0.5, 0.2277], ["Ga", 0.6667, 0.8333, 0.2277], ["Ga", 0.5, 0.0, 0.2277], ["Ga", 0.6667, 0.3333, 0.2277], ["Ga", 0.8333, 0.6667, 0.2277], ["Ga", 0.8333, 0.1667, 0.2277], ["N", 0.1667, 0.6667, 0.2418], ["N", 0.3333, 1.0, 0.2418], ["N", 0.1667, 0.1667, 0.2418], ["N", 0.3333, 0.5, 0.2418], ["N", 0.5, 0.8333, 0.2418], ["N", 0.5, 0.3333, 0.2418], ["N", 0.6667, 0.6667, 0.2418], ["N", 0.8333, 1.0, 0.2418], ["N", 0.6667, 0.1667, 0.2418], ["N", 0.8333, 0.5, 0.2418], ["N", 0.0, 0.8333, 0.2418], ["N", 1.0, 0.3333, 0.2418], ["H", 0.3333, 1.0, 0.2641], ["H", 0.1667, 0.1667, 0.2641], ["H", 0.3333, 0.5, 0.2641], ["H", 0.5, 0.8333, 0.2641], ["H", 0.6667, 0.6667, 0.2641], ["H", 0.6667, 0.1667, 0.2641], ["H", 0.8333, 0.5, 0.2641], ["H", 0.0, 0.8333, 0.2641], ["H", 1.0, 0.3333, 0.2641], ["Sm", 0.0112, 0.2405, 0.9294], ["Sm", 0.462, 0.2231, 0.8727], ["O", 0.619, 0.3359, 0.6542], ["O", 0.5983, 0.8746, 0.768], ["Sm", 0.7637, 0.9213, 0.8703], ["O", 0.3712, 0.7157, 0.6544], ["O", 0.5232, 0.0192, 0.7181], ["O", 0.753, 0.6085, 0.7302], ["Sm", 0.7822, 0.4738, 0.9362], ["Sm", 0.3263, 0.5506, 0.6866], ["Sm", 0.6905, 0.2129, 0.8152], ["O", 0.7509, 0.039, 0.8273], ["Sm", 0.0263, 0.3834, 0.7404], ["Nb", 0.11, 0.0786, 0.8763], ["Sm", 0.5476, 0.8064, 0.8138], ["O", 0.8179, 0.2402, 0.9054], ["O", 0.4247, 0.4331, 0.7098], ["O", 0.3649, 0.2116, 0.9615], ["Sm", 0.6601, 0.2014, 0.6834], ["O", 0.9276, 0.3424, 0.8245], ["O", 0.7649, 0.9174, 0.7131], ["O", 0.8495, 0.1597, 0.963], ["O", 0.1166, 0.2467, 0.8641], ["O", 0.6795, 0.3501, 0.8522], ["Sm", 0.1082, 0.0711, 0.7455], ["O", 0.9767, 0.4809, 0.9594], ["O", 0.6016, 0.9267, 0.9048], ["O", 0.4697, 0.0736, 0.9052], ["O", 0.8397, 0.225, 0.7105], ["O", 0.4492, 0.9739, 0.9618], ["O", 0.823, 0.6533, 0.9618], ["O", 0.9195, 0.514, 0.7255], ["Sm", 0.2907, 0.2564, 0.6804], ["O", 0.1918, 0.3584, 0.6516], ["O", 0.9295, 0.8717, 0.7676], ["O", 0.2455, 0.0525, 0.8538], ["O", 0.7644, 0.105, 0.6528], ["O", 0.5149, 0.0691, 0.7859], ["O", 0.456, 0.7552, 0.8632], ["Sm", 0.0388, 0.737, 0.7468], ["O", 0.2151, 0.4282, 0.8148], ["Sm", 0.4542, 0.1686, 0.75], ["Sm", 0.2673, 0.4882, 0.867], ["Sm", 0.1699, 0.6282, 0.9366], ["O", 0.2478, 0.9264, 0.7599], ["O", 0.1285, 0.5912, 0.8574], ["O", 0.48, 0.014, 0.6564], ["Sm", 0.2993, 0.9679, 0.8085], ["O", 0.7172, 0.7388, 0.9024], ["O", 0.1365, 0.8046, 0.9587], ["Sm", 0.28, 0.0073, 0.9366], ["Sm", 0.8777, 0.7678, 0.8086], ["O", 0.5435, 0.6248, 0.7886], ["O", 0.2134, 0.7408, 0.7111], ["Sm", 0.7485, 0.0752, 0.7478], ["O", 0.7903, 0.3007, 0.7663], ["O", 0.9433, 0.0411, 0.9014], ["O", 0.0559, 0.8798, 0.7106], ["Sm", 0.4044, 0.4037, 0.8017], ["Sm", 0.91, 0.4011, 0.8719], ["Nb", 0.451, 0.9105, 0.8815], ["Sm", 0.3697, 0.8046, 0.7511], ["O", 0.977, 0.1745, 0.7676], ["O", 0.4729, 0.7221, 0.7164], ["O", 0.1337, 0.8112, 0.6542], ["O", 0.4436, 0.4119, 0.85], ["O", 0.7059, 0.7348, 0.8403], ["O", 0.0318, 0.0553, 0.6537], ["Sm", 0.6542, 0.1085, 0.9392], ["O", 0.0788, 0.7765, 0.821], ["O", 0.8768, 0.5835, 0.7828], ["O", 0.0499, 0.037, 0.9608], ["O", 0.8359, 0.6512, 0.6587], ["O", 0.1096, 0.2125, 0.7097], ["O", 0.4698, 0.4846, 0.6545], ["Sm", 0.6337, 0.4992, 0.686], ["O", 0.9769, 0.9774, 0.8445], ["O", 0.3342, 0.7773, 0.8035], ["O", 0.2834, 0.1784, 0.7818], ["O", 0.5562, 0.3882, 0.9112], ["Sm", 0.0851, 0.7612, 0.8698], ["O", 0.274, 0.8066, 0.8997], ["Sm", 0.8955, 0.8687, 0.6804], ["O", 0.7102, 0.8502, 0.9614], ["Sm", 0.6565, 0.5558, 0.8718], ["O", 0.3511, 0.6669, 0.9612], ["O", 0.6575, 0.2931, 0.9624], ["O", 0.3912, 0.5041, 0.9086], ["Sm", 0.5379, 0.7124, 0.933], ["O", 0.3084, 0.1204, 0.7124], ["Sm", 0.0207, 0.6005, 0.6808], ["Sm", 0.5779, 0.8833, 0.6796], ["O", 0.883, 0.5857, 0.8891], ["O", 0.2182, 0.3508, 0.9574], ["Sm", 0.1135, 0.5753, 0.8081], ["O", 0.2699, 0.201, 0.9057], ["O", 0.1577, 0.5972, 0.7605], ["O", 0.6308, 0.3329, 0.7191], ["O", 0.4803, 0.0241, 0.8481], ["Nb", 0.3853, 0.3634, 0.9354], ["Sm", 0.6364, 0.7176, 0.7445], ["Sm", 0.0048, 0.1935, 0.8167], ["O", 0.105, 0.4473, 0.9043], ["Nb", 0.7526, 0.4498, 0.7532], ["O", 0.6929, 0.8084, 0.6533], ["Sm", 0.2863, 0.9342, 0.6888], ["Sm", 0.9815, 0.2404, 0.6734], ["O", 0.0889, 0.9186, 0.9023], ["Sm", 0.9044, 0.8522, 0.9362], ["O", 0.5129, 0.5108, 0.9608], ["O", 0.9305, 0.4157, 0.6514], ["O", 0.5891, 0.3764, 0.7774], ["O", 0.1058, 0.4597, 0.6966]]}, "definitions": "The barrier for holes is the channel's valence edge less the insulator's, and that for electrons is the insulator's conduction edge less the channel's. By our own rule, the glass's valence edge passes over one filled level for every 20 anions, which in oxides usually puts it 0.2 to 0.7 eV under the highest, and with nitrogen can put it further. Its conduction edge passes over up to as many empty levels that are spread over fewer than ten atoms.", "run_times": ["r²SCAN and HSE06 on the channel's crystal in our DFT code (4 atoms): 11 s on 16 vCPUs (Intel Xeon).", "melt, quench and vibrations of the glass with PET-MAD, 6 runs (99 atoms): 1,096 to 3,102 s each on 4 vCPUs (AMD EPYC, Intel Xeon).", "r²SCAN relaxation of the glass in our DFT code, 6 runs (99 atoms): 190 to 900 s each on 16 vCPUs (AMD EPYC, Intel Xeon).", "levels of the glass in our DFT code, once with HSE06 and twice with dielectric-dependent PBE0, 6 runs (99 atoms): 248 to 520 s each on 16 vCPUs (AMD EPYC, Intel Xeon).", "melt and quench of the insulator on the channel with PET-MAD, 10 runs (281 atoms): 1,235 to 3,147 s each on 16 vCPUs (AMD EPYC).", "r²SCAN relaxation of the stack in our DFT code, 10 runs (371 atoms): 451 to 1,126 s each on 16 vCPUs (AMD EPYC, Intel Xeon)."]}